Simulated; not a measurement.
{"formula": "Rb2ZnCl4", "space_group": "Pnma", "property": "orbital make-up of the electronic states", "method": {"name": "r²SCAN+rVV10, with Löwdin's projections of the states", "program": "our DFT code", "known_error": "In our tests on 61 crystals, our DFT code and VASP agreed within 0.05 eV on a centre and 1 point on a share nine times in ten, but another choice of orbitals often changes a share by 10 to 60% of itself, and typically moves a centre by 0.1 eV, or by 0.3 for an early metal's d and 0.7 for a metal's p."}, "notes": ["Our DFT code projects the states on free atoms' orbitals, made orthogonal by Löwdin's method, and our own script averages over energy, so counts and shares are approximate.", "A shell's centre is the mean energy of the middle 80% of its filled states, over all its element's atoms, and its marks are the means around their 10% and 90% points. Its count includes its share of the bonds, so a formally empty shell has one too.", "In our tests against measurement (in arXiv:1505.05245 and arXiv:2007.11150), r²SCAN put the d states of Zn and Cd 1.6 to 3.2 eV too high.", "Energies are from the valence-band top, and states are counted down to −17 eV. A shell may have gaps between its marks, so its centre is a mean and needn't be a level. Weight in a distant band can pull a mark far out, and the centre too.", "The shares of the highest filled and the lowest empty state are means over any states that are degenerate with them. Those within 0.3 eV can differ, since a flatter band nearby can outweigh that state.", "These states are calculated without spin–orbit coupling, which would split Rb 4p.", "The remaining notes are on the crystal's structure and ground state.", "The gap of a halide in r²SCAN+rVV10 is typically 25 to 35% too narrow, by our tests."], "caution": "Some of these results are doubtful; see the notes after them.", "structure": {"cell": {"a": 9.227, "b": 7.094, "c": 12.514}, "sites": [["Rb", "4c", 0.0199, 0.25, 0.1743], ["Rb", "4c", 0.3728, 0.25, 0.9134], ["Zn", "4c", 0.2737, 0.25, 0.5766], ["Cl", "4c", 0.0163, 0.25, 0.9088], ["Cl", "4c", 0.1851, 0.25, 0.4077], ["Cl", "8d", 0.1758, 0.5061, 0.6543]], "relaxed_in": "r²SCAN+rVV10", "starting_structure": "a calculated one from the Materials Project"}, "values": {"filled_shells": {"Rb 4p": {"electrons_per_atom": 6.0, "centre_eV": -8.63, "lower_mark_eV": -8.8, "upper_mark_eV": -8.4}, "Zn 3d": {"electrons_per_atom": 10.0, "centre_eV": -4.8, "lower_mark_eV": -4.9, "upper_mark_eV": -3.4}, "Cl 3p": {"electrons_per_atom": 5.7, "centre_eV": -1.15, "lower_mark_eV": -3.0, "upper_mark_eV": -0.4}}, "shares_within_0.3_eV_of_the_valence_band_top_percent": {"Cl 3p": 94, "Zn 3d": 5, "the rest": 1}, "shares_within_0.3_eV_of_the_conduction_band_bottom_percent": {"Cl 3p": 8, "the rest": 92}, "shares_of_the_highest_filled_state_percent": {"Cl 3p": 94, "Zn 3d": 6, "the rest": 1}, "shares_of_the_lowest_empty_state_percent": {"Cl 3p": 5, "the rest": 95}}, "ground_state": {"method": "r²SCAN+rVV10", "program": "our DFT code", "energy_above_hull_meV_per_atom": 0, "magnetic_order": "none"}, "notes_on_the_results": {"notes": ["The highest energy at which Rb 4p holds most of the states is −8.35 eV, and the next band begins 3.40 eV above that.", "The rest of the states lies in shells that aren't named, such as most elements' outer s, or in no orbital, as between the atoms. At the conduction-band bottom it is so large that the named shells are a poor description. Most metals' empty p shells aren't projected on, so their neighbours' counts and shares take in part of that weight.", "The remaining notes are on the crystal's structure and ground state.", "The crystal's relaxation began in space group Pna2_1 with 28 atoms in the primitive cell, and ended within 0.03 Å of the higher symmetry of space group Pnma."]}, "run_times": {"this_property": ["Our DFT code, r²SCAN+rVV10 single point with density of states (28 atoms, 36 k-points, 240-point k-mesh for the density of states): 2.5 min on 16 vCPUs (AMD EPYC)."]}}